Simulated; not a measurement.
{"material": "amorphous Al₈₁Nb₁₉ oxide", "family": "amorphous high-κ oxides", "design": {"base": "Al", "second": "Nb", "second_percent": 19, "third": null, "third_percent": 0, "fourth": null, "fourth_percent": 0, "nitrogen": 0}, "nominal_atomic_percent": {"Al": 30.11, "Nb": 7.06, "O": 62.83}, "method": "One cell of this glass, which learned potentials quenched from the melt and DFT then relaxed. One cell's values scatter about the glass's. Springs kept the hot anions from pairing. So fast a quench leaves more disorder than a real glass has, and the composition may really crystallise or unmix. VASP then calculated the cells in r²SCAN+rVV10 at one k-point, without spin. A cell counts as relaxed if no force is over 0.15 eV/Å. A learned potential proposes how the ions follow a strain or a field, and directions in which it slides are pinned. That can leave one cell's modulus a fifth too high. The moduli are Voigt's averages, an upper bound. Neighbours are counted within 1.32 times the cation's usual distance to its three nearest anions, and their means are over the cations. The mean bond length averages each kind of bond's median. The formation energy is from the elements' crystals and molecules, whose runs had their own cutoff and k-meshes, with no correction. The electrons' responses are plain r²SCAN's. The spectrum is of independent electrons on a finer mesh, with the empty bands raised by HSE06's shift. Tauc's line is fitted where α is 30,000 to 200,000 per cm, and no gap is given where it ends well below the cells' lowest transitions. The index is at 633 nm, from ε∞ in a finite field, with that spectrum's dispersion.", "check_against_measurements": {"summary": "Against measurements on dense films and bulk glasses of oxides and oxynitrides, this method's mean error, and its root-mean-square error in a change, were: density 1% low and 5% (45 cases); Young's modulus 18% low and 21% (29 cases); index 1% high and 3% (34 cases); dielectric constant κ 3% low and 37% (76 cases); Tauc gap 13% low and 23% (31 cases, and 1 with no value). Over amorphous materials of all sorts, they were 1% high and 2% for 50 bond lengths, and 1% high and 13% for 53 coordination numbers. No formation energy or thermal conductivity was compared.", "properties": {"density": {"bar": "met", "least_change_taken_as_resolved": "12%"}, "Young's modulus": {"bar": "missed, with an error in a change of 21% (23% among films), against a bar of 11% and 64% for predicting no change", "least_change_taken_as_resolved": "26%"}, "refractive index": {"bar": "missed, with an error in a change of 4.1% among films, against a bar of 3.5% and 19% for predicting no change", "least_change_taken_as_resolved": "7%"}, "dielectric constant κ": {"bar": "missed, with an error in a change of 37% (45% among films), against a bar of 15% and 90% for predicting no change", "least_change_taken_as_resolved": "57%"}, "Tauc gap": {"bar": "missed, with an error in a change of 23%, against a bar of 9% and 39% for predicting no change", "least_change_taken_as_resolved": "26%"}, "mean bond length": {"bar": "missed, with an error in a change of 2.7% among films, against a bar of 2% and 22% for predicting no change", "least_change_taken_as_resolved": "4%"}, "mean coordination number": {"bar": "missed, with an error in a change of 13% (15% among films), against a bar of 10% and 69% for predicting no change", "least_change_taken_as_resolved": "17%"}}}, "atoms_in_the_cell": {"Al": 31, "Nb": 7, "O": 64}, "density_g_per_cm3": 3.569, "youngs_modulus_gpa": 128.302, "mean_coordination": 4.684, "mean_bond_length_angstrom": 1.843, "formation_energy_ev_per_atom": -3.122, "bulk_modulus_gpa": 111.336, "shear_modulus_gpa": 49.048, "failures": [], "structure_from_the_learned_potential": {"cubic_cell_side_angstrom": 10.532, "positions_angstrom": {"Al": [[7.902, 1.023, 0.777], [6.759, 2.406, 3.587], [1.752, 5.748, 5.536], [0.042, 6.918, 3.207], [5.074, 4.912, 4.911], [0.816, 1.76, 3.064], [10.116, 10.128, 1.71], [8.613, 1.228, 5.837], [1.199, 2.739, 6.199], [9.264, 3.356, 7.378], [4.728, 4.844, 9.716], [2.281, 9.936, 1.694], [2.842, 6.989, 8.1], [6.022, 10.145, 4.721], [0.248, 4.511, 9.249], [7.212, 0.909, 8.636], [4.058, 8.057, 0.101], [4.749, 9.565, 7.735], [8.025, 5.167, 2.677], [9.749, 3.965, 4.354], [1.34, 7.334, 0.392], [0.793, 1.828, 0.155], [4.993, 7.718, 5.804], [2.44, 8.478, 4.487], [5.084, 0.423, 1.703], [3.86, 4.126, 7.179], [0.736, 4.517, 1.771], [1.519, 10.267, 7.21], [8.013, 8.966, 6.356], [7.709, 3.916, 10.104], [0.025, 9.725, 4.51]], "Nb": [[3.838, 1.443, 9.098], [6.856, 5.455, 7.287], [10.301, 7.58, 8.108], [3.877, 5.502, 1.821], [3.728, 1.881, 4.532], [7.476, 8.569, 2.712], [7.166, 8.524, 9.564]], "O": [[7.473, 2.194, 9.989], [3.918, 7.975, 7.158], [4.352, 4.073, 0.727], [8.42, 4.788, 6.628], [8.994, 7.787, 9.469], [3.954, 1.249, 2.819], [6.893, 8.109, 0.804], [0.841, 9.076, 0.918], [9.065, 4.172, 9.025], [4.229, 3.229, 8.737], [0.717, 3.641, 0.2], [1.377, 9.301, 5.687], [5.196, 3.154, 4.244], [0.601, 6.227, 9.498], [3.046, 2.793, 6.362], [8.047, 4.577, 1.094], [9.266, 10.146, 5.72], [1.462, 6.955, 4.275], [4.783, 6.406, 0.151], [1.811, 9.566, 3.311], [5.892, 9.782, 2.91], [4.105, 8.161, 4.435], [0.762, 1.199, 6.864], [7.407, 8.885, 4.611], [6.039, 6.319, 5.649], [1.796, 1.937, 4.463], [1.985, 1.475, 9.502], [6.425, 4.705, 9.097], [5.487, 0.707, 8.13], [3.461, 5.278, 5.686], [5.186, 8.774, 9.33], [3.888, 9.572, 1.116], [7.77, 9.756, 7.952], [4.643, 1.227, 0.148], [9.77, 1.056, 0.572], [9.549, 5.565, 3.609], [7.124, 1.124, 4.806], [0.541, 9.188, 8.258], [6.654, 1.563, 2.02], [1.582, 1.107, 1.597], [0.38, 6.281, 1.571], [3.661, 5.471, 8.378], [5.551, 4.158, 6.591], [7.873, 3.748, 3.763], [4.479, 0.417, 5.262], [1.407, 6.645, 7.07], [7.188, 10.385, 10.158], [9.609, 2.662, 5.568], [8.203, 1.875, 7.453], [0.518, 3.671, 7.714], [5.92, 9.184, 6.334], [9.778, 8.48, 3.32], [2.842, 7.169, 1.443], [6.865, 7.143, 8.06], [0.802, 4.335, 5.238], [10.202, 0.491, 3.325], [9.148, 7.607, 6.667], [2.572, 7.837, 9.618], [8.384, 9.979, 1.765], [3.178, 10.417, 7.869], [5.008, 5.537, 3.259], [2.344, 4.61, 2.439], [7.379, 6.76, 2.898], [10.51, 3.276, 2.806]]}}, "structure_relaxed_by_dft": {"cubic_cell_side_angstrom": 10.532, "positions_angstrom": {"Al": [[7.906, 1.034, 0.778], [6.759, 2.403, 3.595], [1.75, 5.751, 5.543], [0.044, 6.922, 3.212], [5.074, 4.908, 4.912], [0.816, 1.76, 3.066], [10.118, 10.128, 1.718], [8.614, 1.22, 5.838], [1.198, 2.737, 6.199], [9.262, 3.352, 7.371], [4.73, 4.835, 9.712], [2.29, 9.945, 1.691], [2.843, 6.993, 8.103], [6.018, 10.133, 4.717], [0.245, 4.514, 9.246], [7.207, 0.917, 8.641], [4.071, 8.055, 0.101], [4.744, 9.567, 7.73], [8.031, 5.161, 2.679], [9.75, 3.965, 4.366], [1.349, 7.342, 0.398], [0.792, 1.835, 0.156], [4.999, 7.715, 5.801], [2.444, 8.487, 4.482], [5.089, 0.426, 1.698], [3.863, 4.123, 7.18], [0.723, 4.524, 1.773], [1.511, 10.268, 7.212], [7.998, 8.947, 6.36], [7.71, 3.927, 10.097], [0.015, 9.725, 4.519]], "Nb": [[3.832, 1.443, 9.092], [6.871, 5.458, 7.282], [10.297, 7.583, 8.121], [3.889, 5.496, 1.818], [3.726, 1.871, 4.542], [7.478, 8.571, 2.706], [7.168, 8.538, 9.565]], "O": [[7.486, 2.204, 9.984], [3.915, 7.972, 7.147], [4.379, 4.063, 0.729], [8.424, 4.772, 6.591], [8.992, 7.788, 9.491], [3.959, 1.245, 2.824], [6.842, 8.141, 0.813], [0.845, 9.082, 0.917], [9.058, 4.203, 9.009], [4.232, 3.232, 8.74], [0.704, 3.646, 0.201], [1.379, 9.306, 5.686], [5.204, 3.142, 4.264], [0.604, 6.23, 9.51], [3.046, 2.784, 6.376], [8.049, 4.583, 1.09], [9.251, 10.132, 5.721], [1.461, 6.964, 4.285], [4.783, 6.398, 0.145], [1.812, 9.569, 3.303], [5.891, 9.79, 2.91], [4.114, 8.171, 4.43], [0.752, 1.195, 6.852], [7.392, 8.867, 4.61], [6.042, 6.315, 5.648], [1.795, 1.936, 4.465], [1.978, 1.476, 9.502], [6.427, 4.707, 9.088], [5.481, 0.708, 8.129], [3.456, 5.269, 5.684], [5.182, 8.769, 9.314], [3.896, 9.569, 1.115], [7.756, 9.753, 7.957], [4.634, 1.226, 0.147], [9.771, 1.066, 0.583], [9.557, 5.561, 3.609], [7.124, 1.115, 4.806], [0.537, 9.195, 8.263], [6.658, 1.571, 2.021], [1.581, 1.107, 1.599], [0.381, 6.293, 1.575], [3.663, 5.472, 8.376], [5.556, 4.164, 6.596], [7.878, 3.745, 3.764], [4.48, 0.405, 5.268], [1.406, 6.645, 7.079], [7.183, 10.399, 10.163], [9.612, 2.654, 5.565], [8.204, 1.869, 7.453], [0.518, 3.667, 7.717], [5.922, 9.182, 6.34], [9.774, 8.482, 3.326], [2.853, 7.165, 1.447], [6.873, 7.154, 8.043], [0.806, 4.334, 5.244], [10.201, 0.493, 3.333], [9.152, 7.597, 6.671], [2.579, 7.839, 9.618], [8.388, 9.976, 1.757], [3.169, 10.409, 7.87], [5.028, 5.527, 3.26], [2.342, 4.611, 2.418], [7.403, 6.761, 2.882], [10.512, 3.276, 2.814]]}}, "run_times": ["melt and quench on the learned potential PET-MAD-S 1.6 (with VASP's single points, to correct its pressure), 6 runs (97 to 102 atoms): 5,188 to 11,031 s each on 4 vCPUs (AMD EPYC).", "r²SCAN+rVV10 relaxation in VASP, 6 runs (97 to 102 atoms): 306 to 695 s each on 16 vCPUs (AMD EPYC, Intel Xeon).", "r²SCAN response to a field in VASP, 4 runs (97 to 102 atoms): 1,203 to 1,740 s each on 16 vCPUs (AMD EPYC, Intel Xeon).", "r²SCAN+rVV10 force constants in VASP, 4 runs (97 to 102 atoms): 361 to 715 s each on 16 vCPUs (AMD EPYC, Intel Xeon).", "r²SCAN+rVV10 elastic constants in VASP, 6 runs (97 to 102 atoms): 620 to 3,235 s each on 16 vCPUs (AMD EPYC, Intel Xeon).", "HSE06 levels in VASP, 4 runs (97 to 102 atoms): 117 to 193 s each on 16 vCPUs (AMD EPYC).", "r²SCAN optical spectrum in VASP, 4 runs (97 to 102 atoms): 390 to 905 s each on 16 vCPUs (AMD EPYC, Intel Xeon)."]}